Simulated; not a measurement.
{"formula": "Mn2Au", "space_group": "I4/mmm", "property": "shifts of the vibrations at Γ with pressure", "method": {"name": "harmonic modes at Γ, from force constants by displacements in r²SCAN, in cells with 2% less and more volume, with the shape and atoms relaxed, in the same magnetic order", "program": "The DFT code, with our own scripts for the modes and their slopes", "known_error": "In our only test on a metal, Sb, the slope was nearly twice the measured one, while in 14 insulators without moments, half of 62 measured slopes, all under 10 cm⁻¹ per GPa, were met within 0.4."}, "notes": ["A Grüneisen parameter is −d ln ν/d ln V, and a slope is that times the frequency over the bulk modulus, both at zero pressure and 0 K.", "In our tests, two codes' Grüneisen parameters differed by up to 0.15 for lines above 170 cm⁻¹, and mostly by up to 0.4 for those from 90 to 150, and none under 90 was compared. For a line near 90 cm⁻¹ that pressure softens fast, they were −5.9 and −4.4.", "In our tests on 20 non-magnetic metals in r²SCAN, 1.5 times the k-points along each axis changed the highest line's Grüneisen parameter by 3% or less in 18, and by 10 and 14% in the other two.", "The k-points can move a metal's low modes far: in our tests a denser mesh raised one by half in one metal, and made a large imaginary one real in another.", "The values leave out spin–orbit coupling.", "The remaining notes are on the crystal's structure and ground state.", "r²SCAN can give a metal moments that are too large, or that the real one lacks, and can choose the wrong order.", "r²SCAN's large moments on Mn made several metals' volumes over 5% too large in our tests."], "caution": "Some of these results are doubtful; see the notes after them.", "values": {"highest_mode_slope_cm-1_per_GPa": 3.1, "highest_mode_gruneisen_parameter": 1.56, "least_gruneisen_parameter_of_modes_from_50_cm-1": 1.56, "modes": [{"frequency_cm-1": 155, "symmetry": "Eu", "allowed_in": "infrared", "gruneisen_parameter": 2.0, "slope_cm-1_per_GPa": 2.7, "kinetic_energy_and_motion": "Mn 64%, Au 36%"}, {"frequency_cm-1": 177, "symmetry": "A2u", "allowed_in": "infrared", "gruneisen_parameter": 2.3, "slope_cm-1_per_GPa": 3.7, "kinetic_energy_and_motion": "Mn 64%, Au 36%"}, {"frequency_cm-1": 208, "symmetry": "Eg", "allowed_in": "Raman", "gruneisen_parameter": 1.67, "slope_cm-1_per_GPa": 3.1, "kinetic_energy_and_motion": "Mn 100%"}, {"frequency_cm-1": 220, "symmetry": "A1g", "allowed_in": "Raman", "gruneisen_parameter": 1.56, "slope_cm-1_per_GPa": 3.1, "kinetic_energy_and_motion": "Mn 100%"}], "bulk_modulus_GPa": 111, "percent_change_of_axes_for_1_percent_of_volume": {"a": 0.37, "c": 0.27}}, "structure": {"cell": {"a": 3.324, "c": 8.479}, "sites": [["Mn", "4e", 0, 0, 0.3316], ["Au", "2a", 0, 0, 0]], "relaxed_in": "r²SCAN", "starting_structure": "a measured one from the Crystallography Open Database"}, "ground_state": {"method": "r²SCAN", "program": "dft", "energy_above_hull_meV_per_atom": 0, "magnetic_order": "antiferromagnetic"}, "notes_on_the_results": {"notes": ["If it's really a metal, free electrons largely hide the infrared lines.", "A separate calculation of its harmonic spectrum, by frozen waves, found no imaginary mode at its own wavevectors."]}, "run_times": {"this_property": ["r²SCAN relaxation in a fixed cell, 5 runs (3 atoms, 4,608 k-points, spin-polarised): from 8 s (1 step) to 25 s (3 steps) on 16 vCPUs (AMD EPYC), summing to 77 s.", "r²SCAN finite-difference Γ-point phonons with their ground state, 3 runs (3 atoms, 4,608 k-points, spin-polarised): 3.4 to 4.3 min each on 16 vCPUs (AMD EPYC), summing to 11 min.", "Together these used 3.4 vCPU-hours."]}}